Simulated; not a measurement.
{"formula": "Sr2Ag6ZnIn", "space_group": "C2/m", "property": "electric field gradients and quadrupole couplings", "method": {"name": "r²SCAN", "program": "dft", "known_error": "In our tests on 74 crystals, 83 quadrupole couplings of various elements lay typically 10% from the measured ones, and within 25% four times in five, though small ones can be far off."}, "notes": ["The gradients are for atoms at rest. Vzz is the tensor's principal value of largest size. A coupling is the size of eQVzz/h, for the isotope's tabulated quadrupole moment Q (Stone, IAEA, INDC(NDS)-0833, 2021). A site's number counts its element's sites in the structure's order.", "Spin–orbit coupling is left out, which can move the gradients at and beside In. In our tests it moved some heavy elements' by next to nothing, and Bi's in Bi₂Se₃ by over half."], "caution": "Some of these results are doubtful; see the notes after them.", "values": {"sites": {"Sr": {"Vzz_1e21_V_per_m2": 1.46, "asymmetry": 1.0, "isotope": "87Sr", "quadrupole_coupling_size_MHz": 10.8, "highest_NQR_line_MHz": 1.64}, "Ag1": {"Vzz_1e21_V_per_m2": -7.87, "asymmetry": 0.36}, "Ag2": {"Vzz_1e21_V_per_m2": -8.01, "asymmetry": 0.24}, "Zn": {"Vzz_1e21_V_per_m2": -5.77, "asymmetry": 0.34, "isotope": "67Zn", "quadrupole_coupling_size_MHz": 17.0, "highest_NQR_line_MHz": 5.0}, "In": {"Vzz_1e21_V_per_m2": 8.3, "asymmetry": 0.42, "Vzz_axis": "at 79° to its shortest bond (to Ag)", "isotope": "115In", "quadrupole_coupling_size_MHz": 155, "highest_NQR_line_MHz": 25.4}}}, "structure": {"cell": {"a": 12.898, "b": 5.675, "c": 9.108, "beta": 132.32}, "sites": [["Sr", "4i", 0.2459, 0, 0.7024], ["Ag", "4i", 0.2469, 0, 0.0899], ["Ag", "8j", 0.0114, 0.248, 0.7705], ["Zn", "2a", 0, 0, 0], ["In", "2d", 0, 0.5, 0.5]], "relaxed_in": "r²SCAN", "starting_structure": "a calculated one from the Alexandria database"}, "ground_state": {"method": "r²SCAN", "program": "dft", "energy_above_hull_meV_per_atom": 102, "magnetic_order": "none"}, "notes_on_the_results": {"notes": ["By Löwdin's projections, In's p orbital along the axis of Vzz holds 0.90 electrons, and the two across it 0.97 each on average. These counts move charge from anions to cations, so they compare only between sites with like neighbours, and to about 0.03 electron. In our tests an imbalance of under 0.2 electron followed the gradient poorly.", "At Sr, Ag1, Ag2 and Zn, a coarser mesh of k-points may change the gradient by up to a quarter, or by 0.04 × 10²¹ V/m² where it is small.", "Where the asymmetry is near 1, Vzz's sign and axis say little."]}, "run_times": {"this_property": ["r²SCAN single point with electric field gradients, 2 runs (10 atoms): 36 s (864 k-points) and 73 s (1,620 k-points) on 16 vCPUs (Intel Xeon).", "r²SCAN single point (10 atoms, 360 k-points): 36 s on 16 vCPUs (Intel Xeon).", "Together these used 39 vCPU-minutes."]}}